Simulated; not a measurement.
{"film": "amorphous In–Zn oxide (In:Zn = 1:1)", "defect": "one or two trapped holes", "series": "Trapped holes in amorphous In–Zn oxide (In:Zn = 1:1), from site to site", "method": "Plane-wave PAW DFT in our DFT code, at the one k-point (¼, ¼, ¼) and at the film's own fixed lattice. r²SCAN found the structures, with the middle of a smooth cutoff at 330 eV in the searches and then at 540 eV. HSE06, DD-PBE0 and HISS are single points at those structures, at 510 eV. DD-PBE0 has 1/ε∞ = 0.248 of exact exchange, by the film's calculated ε∞, and HISS is a double range-separated hybrid. An even number of electrons was relaxed without spin, and then tested for a lower magnetic state in r²SCAN, but not in the hybrids. \"HSE06, relaxed\" is no single point, but has each structure converged again in HSE06. At each charge DFT relaxed starting structures about the site. Where a first round of those gave a form of the wanted sort, with an even number of electrons, a learned potential proposed more. The lowest form of that sort was taken, which needn't be the lowest in the cell. Where hops were searched, it then settled, step by step, into any lower minimum that it reaches with its charge kept, either over less than 0.2 eV or, if that minimum is no hop away, by a way no higher than its lowest hop. The film wasn't annealed about it. No atom comes or goes, and charge 0 is the perfect film. At +2 two O are bonded, as a peroxide. The first starts lay within about 3.5 Å of the chosen O, and were followed wherever they relaxed to. At +1 one hole is trapped, within 4.2 Å of the chosen O, and may lie on other atoms. A single hole counts as trapped if two atoms have at least 0.45 of its spin in r²SCAN, by Hirshfeld's moments. r²SCAN tends to spread a hole, and to distort the film too little about it. It may find none where a hybrid would, and the hybrids' single points may bind one too weakly. That, or a missed form, would make the correlation energy U too low. So a hole was also relaxed in HSE06 directly, with the metals pushed back from one O near the defect, and the spin set there. It began from r²SCAN's lowest minimum, or from the form with no hole, and r²SCAN's starts may include its result. In \"HSE06, relaxed\", levels and comparisons between sites take the lower of the two forms, unless that hole went over 4.2 Å away. Where it's over 0.1 eV the lower, those comparisons leave out the other methods' values that involve this charge, as a film's means always do. They leave out those values in every method where HSE06's hole didn't stay at the defect, and r²SCAN's lies over 0.2 eV above one that spread or went elsewhere. A formation energy has the Fermi level at the same method's conduction edge and has Kumagai and Oba's correction for a charge's images. A level (q/q′) is the Fermi level at which those charges' lowest forms tie. Unless they say otherwise, levels are counted from the same method's conduction edge in the perfect cell, with its atoms at rest, so a positive one is in the band. The valence edge is that cell's highest filled level, and a level under it means that the holes would rather be in the band. Two charges' forms may lie at different places, and what is calculated from both then includes the energy of that move. The edges are from a 2×2×2 mesh through Γ. Electrons that spread over more than a quarter of the atoms are the band's, and give no value. Atoms' charges and spins, lengths and harmonic wavenumbers are r²SCAN's, the last with all but the defect's own atoms held. A free energy adds the ideal gases, those atoms' modes and an O₂'s spin states, less the chosen O's three modes for each O of the film that those atoms include or replace, and no other change in the film's vibrations or edges. To see whether the glass itself had relaxed, each of r²SCAN's forms was undone and relaxed, which can miss a gain. A form one hop away wasn't, and may include one. It's the end of a hop that was recorded, and others may end lower. In, Ga and Zn count as bonded to O, F or N within 2.65, 2.35 and 2.5 Å, and to Cl within 0.35 more. Two anions are bonded within 2.1 Å, or 2.3 with Cl. A metal's count of O leaves out an added O₂. Its bond to O is broken or made if it passes that length by 0.15 Å on both sides. Coordinates are in Å from the middle of the defect's anions, or from the O that has most of a lone hole, as are a form's distances to the chosen site and to other forms. The film's change leaves out any atom that is added or taken out, with its bonds.", "film's_making": "The film is modelled by 7 cubic, periodic and stoichiometric cells of 162 atoms, with no surface and no hydrogen of their own. A learned potential cooled each from a melt, at 10 K/ps from 1,900 to 700 K, at no pressure. 5 more of this film's cells were dropped for beginning to crystallise. r²SCAN relaxed the cells to zero pressure, though a cube keeps a shear stress of about 1 GPa, and aged them: it put a vacancy (neutral, and +2) or a proton at each O, or a hydride beside each metal atom, relaxed, undid that and relaxed again, and kept any form that was over 0.04 eV lower with no O–O or metal–metal bond. A wider search can still find lower ones. A sputtered or ALD film isn't made so, and its structure may differ.", "known_errors": "At 30 sites of ten such defects in three compositions, r²SCAN's search was repeated with up to twice the starts and other random shakes. Of their 55 forms, 51 kept their energy within 0.05 eV. The other four differed by 0.3 to 0.5 eV (20 to 35% of r²SCAN's mean gap), two each way, so a search can miss a lower form. In cells four times as large, relaxed again in r²SCAN at the lower cutoff and with no new search, 55 formation energies moved by 0.13 eV, and 39 levels by 0.12 (root mean squares; both about 9% of that gap). Those of charged added O, of two holes and of two trapped electrons moved by up to 0.5. One lone hole spread further there. At the same structures, 16 r²SCAN levels differed in VASP by 0.04 eV, and 47 formation energies by 0.08 (root mean squares; 3 and 6% of that gap). From each method's conduction edge, 27 two-electron levels of added O, and of N, F or Cl in an O's place, lay on average 0.60 eV higher in r²SCAN than in the RPA with G₀W₀'s edge, and 0.42 higher in HSE06 (20 and 14% of G₀W₀'s gap). DD-PBE0's and HISS's differed from the RPA's by 2 and 4% of it (root mean squares).", "lab_check": "No energy or level of this defect in an amorphous film was compared with a measurement, so those and their trends with composition are unchecked. We found no sound measured energy of a peroxide of In, Ga or Zn. In crystals, the enthalpies of making Li₂O₂, SrO₂ and BaO₂ from their metals' oxides and O₂ were compared with measured ones, at 298 K and with r²SCAN's harmonic modes. HSE06's were too high by 0.29 eV for each added O (a root mean square; 49% of their size), which misses our bar of 0.2 eV, DD-PBE0's by 49%, HISS's by 41% and r²SCAN's by 27%. HSE06's changes between metals were off by 17% of the measured changes, within our bar of 50%. In crystalline β-Ga₂O₃ a spin resonance is put down to a hole that traps itself on one O, though that is disputed. r²SCAN's search found none there, which is a miss. HSE06's direct relaxation was added after that, and so doesn't count, but traps one, with its level 0.14 eV (3% of the gap) over the valence edge. HSE06's gap of amorphous InGaZnO₄ is 21% under measured ones, and DD-PBE0's and HISS's are 8 to 9% over.", "cell": {"atoms": "In36 Zn36 O90", "side_Å": 12.81, "film's_density_g/cm³": 6.32}, "site": "cell 7, site 145, an O that was chosen for having the largest share of its cell's highest filled level in r²SCAN", "that_O_in_the_perfect_film": {"its_metals_(and_how_many_O_each_has)": "Zn at 2.00 Å (4 O), In at 2.09 Å (5 O), Zn at 2.09 Å (5 O), In at 2.17 Å (5 O)", "Bader_charge_e": -1.29, "electron's_potential_energy_over_the_mean_at_O_eV": 0.53, "atoms_within_3.5_Å_of_it_xyz": "O 0.00 0.00 0.00; Zn -1.29 -0.71 -1.35; In -1.18 -0.34 1.69; Zn 1.16 1.59 -0.71; In 1.71 -1.24 -0.51; O 0.22 -1.93 -1.86; O 2.74 0.56 -0.24; O 0.60 0.04 2.78; O -2.64 -1.20 0.02; O -0.25 2.90 -0.89; O 1.41 0.57 -2.67; O -1.70 1.74 1.96; O -1.63 0.84 -2.58; Zn -0.51 3.01 1.02"}, "cell's_gap_eV": {"r²SCAN": 0.79, "HSE06": 1.88, "DD-PBE0": 2.55, "HISS": 2.76, "HSE06, relaxed": 1.96}, "calculated_static_permittivity_in_the_correction": 14.6, "charges": [{"charge": "+2", "starting_structures": "43, of which 1 shared their charge with a band, or had no bond to hold it", "it_is": "a peroxide ion", "bonds": ["O–O at 1.498 Å"], "its_anions": [{"atom": "O", "its_metals_(and_how_many_O_each_has)": "Zn at 2.01 Å (4 O), In at 2.23 Å (6 O), In at 2.63 Å (6 O)", "Bader_charge_e": -0.72}, {"atom": "O", "its_metals_(and_how_many_O_each_has)": "In at 2.16 Å (6 O), In at 2.29 Å (5 O)", "Bader_charge_e": -0.7}], "from_the_chosen_site_Å": 2.06, "film's_change": {"furthest_move": "O by 1.52 Å", "move_over_0.5_Å": "1 O and 1 In", "bonds_broken": "2 Zn–O", "bonds_made": "1 Zn–O"}, "atoms_within_3.5_Å_xyz": "O 0.23 0.33 0.63; O -0.23 -0.33 -0.63; In -2.29 -0.07 -0.05; Zn 0.90 2.23 0.68; In 1.34 -1.01 2.02; In 1.26 -0.99 -2.25; O -2.15 2.02 -0.06; O 2.07 0.85 -2.00; O 2.99 -0.80 0.75; Zn 3.12 0.76 -0.45; O -2.57 -1.92 0.78; O 0.47 -2.96 1.40", "its_own_atoms'_wavenumbers_cm⁻¹": [846, 471, 428, 237, 221, 173], "formation_energy_eV": {"r²SCAN": 1.58, "HSE06": 1.81, "DD-PBE0": 2.41, "HISS": 2.59, "HSE06, relaxed": 1.82}, "of_which_the_images'_correction_in_r²SCAN_eV": 0.37}, {"charge": "+1", "starting_structures": "12, of which 12 spread the hole over many atoms", "no_form_in_r²SCAN": "r²SCAN found none here.", "the_hole_as_it_relaxed_in_HSE06_directly,_with_that_method's_lengths_and_spins": {"atoms_with_at_least_0.1_of_the_hole's_spin": [{"atom": "O", "its_metals_(and_how_many_O_each_has)": "In at 2.12 Å (5 O), In at 2.18 Å (5 O), Zn at 2.28 Å (5 O)", "spin": 0.61}, {"atom": "O", "its_metals_(and_how_many_O_each_has)": "Zn at 1.96 Å (4 O), In at 2.17 Å (6 O), In at 2.19 Å (5 O)", "spin": 0.32, "from_the_first_Å": 2.37}], "from_the_chosen_site_Å": 0.34, "from_the_other_charges'_forms_Å": {"+2": 1.7}, "film's_change": {"furthest_move": "O by 0.35 Å", "bonds_made": "1 Zn–O"}, "formation_energy_eV": {"HSE06, relaxed": 1.49}}}], "levels_from_the_conduction_edge_eV": {"(+2/0)": {"r²SCAN": -0.79, "HSE06": -0.91, "DD-PBE0": -1.2, "HISS": -1.29, "HSE06, relaxed": -0.91}, "(+2/+1)": {"HSE06, relaxed": -0.34}, "(+1/0)": {"HSE06, relaxed": -1.49}}, "those_levels_over_the_valence_edge_eV": {"(+2/0)": {"r²SCAN": 0.0, "HSE06": 0.98, "DD-PBE0": 1.35, "HISS": 1.46, "HSE06, relaxed": 1.04}, "(+2/+1)": {"HSE06, relaxed": 1.62}, "(+1/0)": {"HSE06, relaxed": 0.47}}, "correlation_energy_U,_the_second_electron's_level_less_the_first's_eV": {"HSE06, relaxed": -1.15}, "note_on_the_runs": "A run of rough relaxations has up to four, with the time of all and the steps of the longest.", "run_times": ["rough r²SCAN relaxations of a search, in our DFT code, 24 runs (162 atoms): 204 to 1,781 s each on 4 vCPUs (AMD EPYC, Intel Xeon).", "relaxations with a learned potential, and not DFT (162 atoms): 6 s on one shared H100.", "r²SCAN relaxation and single point, in our DFT code (162 atoms): 198 s on 8 vCPUs (AMD EPYC).", "single points in HSE06, DD-PBE0, HISS, with the search for lower states, in our DFT code (162 atoms): 45 s on one H100.", "HSE06 relaxation and single point, in our DFT code, 2 runs (162 atoms): 57 to 69 s each on one H100.", "r²SCAN force constants by finite differences, in our DFT code, 2 runs (162 atoms): 296 to 495 s each on 8 vCPUs (AMD EPYC, Intel Xeon).", "r²SCAN relaxation and single point, in our DFT code (162 atoms): 11 s on one H200.", "rough r²SCAN relaxations of a search, in our DFT code (162 atoms): 11 s on one H200.", "single points in HSE06, DD-PBE0, HISS, with the search for lower states, in our DFT code (162 atoms): 60 s on one H200.", "HSE06 relaxation and single point, in our DFT code (162 atoms): 21 s on one H200.", "single points in r²SCAN, HSE06, DD-PBE0, HISS, with the search for lower states, in our DFT code (162 atoms): 129 s on one H200.", "single points in HSE06, with the search for lower states, in our DFT code (162 atoms): 36 s on one H200."]}